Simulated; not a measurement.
{"formula": "Ca2ScSbO6", "space_group": "P2_1/c", "property": "doping limits", "method": {"name": "r²SCAN supercells of the charged native defects, at one k-point, corrected for their size, and set against HSE06's band edges", "program": "VASP 6.6.1, with our DFT code for the band edges and the permittivity, and pydefect 0.10.1 for the correction", "known_error": "Where two crystals' limits differed by 0.75 eV or more, the one with the lower value had reached the higher measured carrier density in 26 of 26 p-type pairs, mostly against three oxides, and 36 of 47 n-type ones, and in wide gaps the limits can be too hopeful by 0.7 eV or more."}, "notes": ["The limits are from vacancies of Ca, Sc, Sb and O; interstitial Ca, Sc, Sb and O; the antisites O on Ca, O on Sc, O on Sb, Ca on O, Sc on O, Sc on Ca, Sb on O, Sb on Ca, Sb on Sc, Ca on Sc, Ca on Sb and Sc on Sb. Net charges are in brackets, with any spin. With its electrons paired, each is taken at its usual charges, or, if it has none, at growing charges of both signs, up to one that is too great for it, and beyond 4 only as far as its ions' full charges lead. Unpaired electrons are tried where one of those states has a level for them. A listed state needn't be the defect's stable one anywhere in the gap, and at a high charge may include carriers that the host traps beside it. The supercell has 80 atoms, and its images lie 11.0 Å apart. There, at one mean-value k-point, away from Γ, VASP relaxed 192 defect structures with PBEsol, and then, with r²SCAN, each defect's best at each charge that it held. A relaxation stops, often at its first step in the second functional, once it is predicted to gain under 4 meV more in the first or 8 meV in the second, and that gain is counted. One that runs out of steps may have up to 50 meV left. The size correction (after Kumagai and Oba) uses a static permittivity of 16 to 21 by axis.", "A limit is the Fermi level at which the first of these native defects costs nothing, and says nothing of whether a dopant dissolves or is shallow.", "The remaining notes are on the crystal's structure and ground state.", "The gap in r²SCAN is typically 20 to 30% too narrow, by our tests."], "caution": "Some of these results are doubtful; see the notes after them.", "values": {"host_band_gap_eV": 5.78, "p_type_limit_above_valence_band_eV": 1.57, "n_type_limit_below_conduction_band_eV": 1.6, "growth_for_these_limits": "the best for each doping"}, "structure": {"cell": {"a": 5.49, "b": 5.643, "c": 9.582, "beta": 124.96}, "sites": [["Ca", "4e", 0.2624, 0.05, 0.7497], ["Sc", "2a", 0, 0, 0], ["Sb", "2d", 0.5, 0, 0.5], ["O", "4e", 0.1615, 0.0329, 0.2574], ["O", "4e", 0.2583, 0.6974, 0.049], ["O", "4e", 0.3582, 0.211, 0.0519]], "relaxed_in": "r²SCAN", "starting_structure": "a calculated one from the Materials Project"}, "ground_state": {"method": "r²SCAN", "program": "our DFT code", "energy_above_hull_meV_per_atom": 0, "magnetic_order": "none"}, "notes_on_the_results": {"notes": ["Aligned by the mean electrostatic potential, HSE06's valence-band top lies 0.78 eV below r²SCAN's, and its conduction-band bottom 0.46 eV above r²SCAN's, whose gap is 4.54 eV with the supercell's settings. These values leave out spin–orbit coupling, which hardly changes the ground state's gap. The chemical potentials are bounded by the crystal's competing phases, calculated in our DFT code with r²SCAN at 0 K, and by O₂ at 1000 K and 1 bar, with free energies from CODATA and the NIST-JANAF tables. Any lower form of its own formula is ignored.", "p-type limit: 1.57 eV, counted from the valence-band top into the gap. With the Fermi level there, Sb on Sc (2+) costs nothing. This is in the growth that favours p-type doping most, with chemical potentials, counted from the elements at 0 K, of −5.34 eV for Ca, −8.05 eV for Sc, −4.33 eV for Sb and −1.10 eV for O, in equilibrium with O₂ gas at 1000 K and 1 bar, solid CaO from the Materials Project and solid CaSc₂O₄ from the Materials Project.", "In that growth, with the Fermi level at the valence-band top, the formation energies, in the order in which the donors would pin it, are −3.14 eV for Sb on Sc (2+), −1.16 eV for Sc on Ca (+), −1.99 eV for the O vacancy (2+), −2.45 eV for Sb on Ca (3+), −1.97 eV for Sc on O (5+), −0.77 eV for interstitial Sc (3+), −0.58 eV for Ca on O (4+), −0.58 eV for interstitial Sb (5+), −0.13 eV for Sb on Ca (2+, spin 1/2), −0.22 eV for Sb on O (5+), 0.28 eV for Sc on O (4+, spin 1/2), 1.04 eV for interstitial Sb (4+, spin 1/2), 0.67 eV for interstitial Ca (2+), 2.41 eV for Sb on O (4+, spin 1/2), 1.93 eV for Ca on O (3+, spin 1/2), 0.72 eV for Sb on Sc (+, spin 1/2), 2.25 eV for Sc on O (3+), 2.38 eV for interstitial Sb (3+), 0.81 eV for the O vacancy (+, spin 1/2), 4.56 eV for Sb on O (3+), 1.72 eV for Sb on Ca (+), 3.72 eV for interstitial Sc (2+, spin 1/2), 5.76 eV for O on Sb (3+, spin 1), 4.19 eV for Ca on O (2+), 5.55 eV for O on Sc (2+, spin 1/2), 6.47 eV for interstitial Sb (2+, spin 1/2), 6.92 eV for Sc on O (2+, spin 1/2), 7.05 eV for O on Sb (2+, spin 1/2), 7.81 eV for Sb on O (2+, spin 1/2), 5.74 eV for O on Ca (+, spin 1/2), 6.56 eV for O on Sc (+, spin 1), 8.20 eV for O on Sb (+, spin 1), 8.97 eV for Ca on O (+, spin 1/2), 9.54 eV for Sc on O (+) and 10.73 eV for Sb on O (+). For Sb on O (7+) there is only a rough estimate from PBEsol, by which it would pin the Fermi level later. Sb on Sc (2+) has 6 O at 2.00 Å, where Sc had 6 O at 2.10 Å.", "n-type limit: 1.60 eV, counted from the conduction-band bottom into the gap. With the Fermi level there, the Ca vacancy (2−), Sc on Sb (2−) and Ca on Sc (−) cost nothing. This is in the growth that favours n-type doping most, with chemical potentials, counted from the elements at 0 K, of −4.31 eV for Ca, −6.06 eV for Sc, 0.00 eV for Sb and −2.50 eV for O, in equilibrium with elemental Sb.", "In that growth, with the Fermi level at the conduction-band bottom, the formation energies, in the order in which the acceptors would pin it, are −3.20 eV for the Ca vacancy (2−), −3.20 eV for Sc on Sb (2−), −1.60 eV for Ca on Sc (−), −4.33 eV for the Sc vacancy (3−), −3.31 eV for Ca on Sb (3−), −4.72 eV for the Sb vacancy (5−), −3.33 eV for O on Ca (4−), −3.88 eV for O on Sb (7−), −0.96 eV for O on Ca (3−, spin 1/2), −1.91 eV for O on Sb (6−, spin 1/2), −1.25 eV for the Sb vacancy (4−, spin 1/2), −0.60 eV for interstitial O (2−), −0.84 eV for O on Sb (5−), −0.08 eV for the Sc vacancy (2−, spin 1/2), 0.12 eV for O on Sc (3−), 0.78 eV for Ca on Sb (2−, spin 1/2), 1.86 eV for O on Sb (4−, spin 1/2), 1.01 eV for O on Ca (2−), 5.03 eV for Sb on O (4−, spin 1/2), 1.27 eV for Sc on Sb (−, spin 1/2), 5.73 eV for Ca on O (4−), 3.12 eV for O on Sc (2−, spin 1/2), 4.68 eV for O on Sb (3−), 4.95 eV for Sb on O (3−), 2.07 eV for interstitial O (−, spin 1/2), 2.14 eV for the Ca vacancy (−, spin 1/2), 7.06 eV for Ca on O (3−, spin 1/2), 8.22 eV for Sc on O (3−), 7.35 eV for Ca on O (2−), 7.56 eV for O on Sb (2−, spin 1/2), 9.99 eV for Sc on O (2−, spin 1/2), 5.26 eV for O on Ca (−, spin 1/2), 6.73 eV for Sb on O (−), 7.25 eV for O on Sc (−), 8.54 eV for Sc on O (−) and 11.45 eV for O on Sb (−, spin 1). Where a defect costs more at a greater charge, by these energies it never takes that charge with the Fermi level in the gap. For O on Sc (5−) and a lower form of Sc on O (3−) there is only a rough estimate from PBEsol, by which each would pin the Fermi level later. Around the Ca vacancy (2−), its 8 nearest O (at first 2.34 to 2.78 Å away) move about 0.15 Å outwards.", "HSE06 often falls short in a gap this wide. DD-RSH-CAM, a hybrid whose exact exchange follows the crystal's screening in r²SCAN, puts the band edges 7.5 eV apart, by our DFT code and without spin–orbit coupling. In oxides that is often 0.5 eV or more too wide. With its edges in place of HSE06's, the same defects would give a p-type limit of 2.56 eV and an n-type limit of 2.31 eV. In our tests on four oxides and nitrides, published n-type limits lay within about 0.2 eV of DD-RSH-CAM's, and three p-type ones between the two hybrids'.", "O on Ca (2+) and O on Sc (3+) are left out, since each doesn't hold that charge here, and takes electrons from the valence band or from distant atoms. Ca on O (−), Sc on O (4−) and Sb on O (2−) are left out, since each doesn't hold that charge here, and gives electrons to the conduction band or to distant atoms. Whether a defect holds a charge was tested only in PBEsol or r²SCAN, so a state that is left out might be held with the Fermi level between r²SCAN's band edge and HSE06's. A hole or an electron in a wide orbital that is made of a band's own states is taken to move with that band's edge from r²SCAN to HSE06. The formation energies above include that change, which is 0.78 eV for O on Ca (+, spin 1/2) and 0.78 eV for the Ca vacancy (−, spin 1/2)."]}, "run_times": {"this_property": ["Our DFT code, r²SCAN single point (20 atoms, 36 k-points): 13 s on 4 vCPUs (AMD EPYC).", "Our DFT code, HSE06 single point with band energies (20 atoms, 24 k-points, bands at 1 k-point): 56 s on 16 vCPUs (AMD EPYC).", "Our DFT code, r²SCAN single point with band energies (20 atoms, 72 k-points, bands at 4 k-points): 20 s on 4 vCPUs (AMD EPYC).", "Our DFT code, r²SCAN DFPT Γ-point phonons, permittivity and Born charges with their ground state (20 atoms, 36 k-points, further k-points of its own for the field's response): 42 s on 16 vCPUs (AMD EPYC).", "pydefect, finite-size charge corrections, 268 runs: 2 to 4 s each on 4 vCPUs, summing to 10 min.", "Our DFT code, r²SCAN DFPT permittivity and Born charges with their ground state (20 atoms, 36 k-points, further k-points of its own for the field's response): 17 s on 16 vCPUs (AMD EPYC).", "Our DFT code, RPA@r²SCAN dielectric matrix at one q-point with its ground state (20 atoms, 2 k-points, 1,015 empty bands, 150 eV screening cutoff): 20 s on 16 vCPUs (AMD EPYC).", "Our DFT code, DD-RSH-CAM single point (20 atoms, 24 k-points): 61 s on 16 vCPUs (AMD EPYC).", "Our DFT code, DD-RSH-CAM's screened stand-in single point with band energies (20 atoms, 24 k-points, bands at 1 k-point): 73 s on 16 vCPUs (AMD EPYC).", "Its runs, timed or not, include those on the perfect crystal, and any on an element, but not those behind its hull of competing phases."]}}